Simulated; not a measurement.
{"formula": "SrCaAl2Si2", "space_group": "P-3m1", "property": "electric field gradients and quadrupole couplings", "method": {"name": "r²SCAN", "program": "dft", "known_error": "In our tests on 74 crystals, 83 quadrupole couplings of various elements lay typically 10% from the measured ones, and within 25% four times in five, though small ones can be far off."}, "notes": ["The gradients are for atoms at rest. Vzz is the tensor's principal value of largest size. A coupling is the size of eQVzz/h, for the isotope's tabulated quadrupole moment Q (Stone, IAEA, INDC(NDS)-0833, 2021)."], "caution": "Some of these results are doubtful; see the notes after them.", "values": {"sites": {"Sr": {"Vzz_1e21_V_per_m2": 0.81, "asymmetry": 0.0, "isotope": "87Sr", "quadrupole_coupling_size_MHz": 5.94, "highest_NQR_line_MHz": 0.99}, "Ca": {"Vzz_1e21_V_per_m2": 0.52, "asymmetry": 0.0, "isotope": "43Ca", "quadrupole_coupling_size_MHz": 0.517, "highest_NQR_line_MHz": 0.111}, "Al": {"Vzz_1e21_V_per_m2": 0.43, "asymmetry": 0.0, "Vzz_axis": "along c", "isotope": "27Al", "quadrupole_coupling_size_MHz": 1.54, "highest_NQR_line_MHz": 0.462}, "Si": {"Vzz_1e21_V_per_m2": 0.84, "asymmetry": 0.0}}}, "structure": {"cell": {"a": 4.216, "c": 9.211}, "sites": [["Sr", "1a", 0, 0, 0], ["Ca", "1b", 0, 0, 0.5], ["Al", "2d", "1/3", "2/3", 0.2595], ["Si", "2d", "1/3", "2/3", 0.7365]], "relaxed_in": "r²SCAN", "starting_structure": "a calculated one from the Alexandria database"}, "ground_state": {"method": "r²SCAN", "program": "dft", "energy_above_hull_meV_per_atom": 14, "magnetic_order": "none"}, "notes_on_the_results": {"notes": ["At Al, a coarser mesh of k-points changes the gradient by 6%.", "By Löwdin's projections, Al's p orbital along the axis of Vzz holds 0.90 electrons, and the two across it 0.70 each on average. These counts move charge from anions to cations, so they compare only between sites with like neighbours, and to about 0.03 electron. In our tests an imbalance of under 0.2 electron followed the gradient poorly.", "At Sr, Ca and Si, a coarser mesh of k-points may change the gradient by up to a quarter, or by 0.04 × 10²¹ V/m² where it is small."]}, "run_times": {"this_property": ["r²SCAN single point with electric field gradients (6 atoms, 3,087 k-points): 8 s on 16 vCPUs (AMD EPYC).", "r²SCAN single point with electric field gradients (6 atoms, 1,575 k-points): 11 s on 4 vCPUs (AMD EPYC).", "r²SCAN single point (6 atoms, 882 k-points): 11 s on 4 vCPUs (AMD EPYC).", "Together these used 3.6 vCPU-minutes."]}}